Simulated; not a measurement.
{"formula": "C17H12N2O", "space_group": "P-1", "property": "Bader charges", "method": {"name": "r²SCAN+rVV10, with Bader's analysis of the density", "program": "our DFT code", "known_error": "In our tests on over 100 crystals, our DFT code's and VASP's mean charges of an element differed by 0.01 e in the median, and by about 0.3 e at most, in perchlorates, where our DFT code's match a calculation with all the electrons."}, "notes": ["Sites are numbered by element in the order of the structure's list, and are given only where an element's atoms differ by 0.05 e or more.", "A Bader charge is not an oxidation state: in a salt it's usually smaller, and in an alloy it also counts how the atoms share the space.", "Our own script averages the atoms' charges, and gives any maximum of the density on a bond between two like atoms of a non-metal or metalloid to those atoms.", "The remaining notes are on the crystal's structure and ground state.", "In a crystal of molecules, the gap in r²SCAN+rVV10 was typically 35 to 45% narrower than by G₀W₀ in our tests."], "structure": {"cell": {"a": 6.569, "b": 9.601, "c": 10.144, "alpha": 101.88, "beta": 92.54, "gamma": 94.45}, "sites": [["C", "2i", -0.0177, 0.0827, 0.1799], ["C", "2i", 0.0173, 0.1876, 0.1057], ["C", "2i", 0.1442, 0.0109, 0.2171], ["C", "2i", 0.2139, 0.2217, 0.0685], ["C", "2i", 0.2308, 0.2385, 0.6143], ["C", "2i", 0.2321, 0.3029, 0.5053], ["C", "2i", 0.2427, 0.3232, 0.7451], ["C", "2i", 0.2462, 0.3291, 0.9821], ["C", "2i", 0.2461, 0.453, 0.5213], ["C", "2i", 0.2479, 0.5048, 0.3993], ["C", "2i", 0.2572, 0.4732, 0.7644], ["C", "2i", 0.259, 0.5366, 0.6537], ["C", "2i", 0.2637, 0.6406, 0.3751], ["C", "2i", 0.2643, 0.6553, 0.2387], ["C", "2i", 0.2823, 0.7696, 0.4737], ["C", "2i", 0.3408, 0.0435, 0.18], ["C", "2i", 0.3757, 0.1492, 0.106], ["H", "2i", 0.1081, 0.7585, 0.9279], ["H", "2i", 0.1703, 0.9444, 0.7917], ["H", "2i", 0.1249, 0.4016, 0.9921], ["H", "2i", 0.1163, 0.929, 0.2749], ["H", "2i", 0.2236, 0.1233, 0.6013], ["H", "2i", 0.2233, 0.237, 0.4043], ["H", "2i", 0.2353, 0.421, 0.3083], ["H", "2i", 0.267, 0.5394, 0.8652], ["H", "2i", 0.2701, 0.6522, 0.6705], ["H", "2i", 0.395, 0.391, 1.0053], ["H", "2i", 0.4661, -0.0134, 0.2087], ["H", "2i", 0.4722, 0.8262, 0.9256], ["O", "2i", 0.2392, 0.2505, 0.844], ["N", "2i", 0.2653, 0.664, 0.1264], ["N", "2i", 0.2976, 0.8773, 0.5513]], "relaxed_in": "r²SCAN+rVV10", "starting_structure": "a measured one from the Crystallography Open Database"}, "values": {"mean_charges_e": {"C": 0.16, "H": 0.07, "O": -1.14, "N": -1.26}, "charges_of_unlike_sites_e": {"C1": -0.03, "C2": -0.05, "C3": -0.03, "C4": -0.02, "C5": -0.01, "C6": -0.04, "C7": 0.56, "C8": 0.44, "C9": 0.02, "C10": 0.02, "C11": -0.03, "C12": -0.04, "C13": 0.21, "C14": 0.94, "C15": 0.94, "C16": -0.03, "C17": -0.05, "H1": 0.06, "H2": 0.07, "H3": 0.05, "H4": 0.05, "H5": 0.12, "H6": 0.09, "H7": 0.09, "H8": 0.08, "H9": 0.08, "H10": 0.05, "H11": 0.07, "H12": 0.05}, "mean_basin_volumes_Å3": {"C": 10.3, "H": 6.4, "O": 13.8, "N": 22.1}}, "ground_state": {"method": "r²SCAN+rVV10", "program": "our DFT code", "energy_above_hull_meV_per_atom": 268, "magnetic_order": "none"}, "notes_on_the_results": {"notes": ["The remaining notes are on the crystal's structure and ground state.", "Its volume ends 8% smaller than in the measured structure from which it began. The calculation leaves out thermal and zero-point expansion."]}, "run_times": {"this_property": ["Our DFT code, r²SCAN+rVV10 single point with Bader charges (64 atoms, 72 k-points): 42 s on 16 vCPUs (Intel Xeon)."]}}